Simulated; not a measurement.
{"formula": "HfNiPd", "space_group": "Amm2", "property": "electric field gradients and quadrupole couplings", "method": {"name": "r²SCAN", "program": "our DFT code", "known_error": "In our tests on 74 crystals, 83 quadrupole couplings of various elements lay typically 10% from the measured ones, and within 25% four times in five, though small ones can be far off."}, "notes": ["The gradients are for atoms at rest. Vzz is the tensor's principal value of largest size. A coupling is the size of eQVzz/h, for the isotope's tabulated quadrupole moment Q (Stone, IAEA, INDC(NDS)-0833, 2021). A site's number counts its element's sites in the structure's order.", "Spin–orbit coupling is left out, which can move the gradients at and beside Hf. In our tests it moved some heavy elements' by next to nothing, and Bi's in Bi₂Se₃ by over half."], "caution": "Some of these results are doubtful; see the notes after them.", "values": {"sites": {"Hf1": {"Vzz_1e21_V_per_m2": 3.38, "asymmetry": 0.1, "Vzz_axis": "along a", "isotope": "177Hf", "quadrupole_coupling_size_MHz": 276, "highest_NQR_line_MHz": 59.0}, "Hf2": {"Vzz_1e21_V_per_m2": 6.42, "asymmetry": 0.47, "Vzz_axis": "along a", "isotope": "177Hf", "quadrupole_coupling_size_MHz": 523, "highest_NQR_line_MHz": 110}, "Ni1": {"Vzz_1e21_V_per_m2": 1.93, "asymmetry": 0.3, "isotope": "61Ni", "quadrupole_coupling_size_MHz": 7.54, "highest_NQR_line_MHz": 3.83}, "Ni2": {"Vzz_1e21_V_per_m2": -3.49, "asymmetry": 0.85, "isotope": "61Ni", "quadrupole_coupling_size_MHz": 13.7, "highest_NQR_line_MHz": 7.63}, "Pd1": {"Vzz_1e21_V_per_m2": -10.2, "asymmetry": 0.55, "isotope": "105Pd", "quadrupole_coupling_size_MHz": 163, "highest_NQR_line_MHz": 46.3}, "Pd2": {"Vzz_1e21_V_per_m2": 3.1, "asymmetry": 0.51, "isotope": "105Pd", "quadrupole_coupling_size_MHz": 49.4, "highest_NQR_line_MHz": 14.2}}}, "structure": {"cell": {"a": 4.077, "b": 3.559, "c": 12.664}, "sites": [["Hf", "2a", 0, 0, 0], ["Hf", "2b", 0.5, 0, 0.2011], ["Ni", "2a", 0, 0, 0.3479], ["Ni", "2b", 0.5, 0, 0.5313], ["Pd", "2a", 0, 0, 0.6787], ["Pd", "2b", 0.5, 0, 0.8601]], "relaxed_in": "r²SCAN", "starting_structure": "a calculated one from the Alexandria database"}, "ground_state": {"method": "r²SCAN", "program": "our DFT code", "energy_above_hull_meV_per_atom": 96, "magnetic_order": "none"}, "notes_on_the_results": {"notes": ["The gradient at Pd1 and Pd2 is what is left of large parts that cancel. In our repeats of gradients over 0.3 × 10²¹ V/m² that passed our other checks, our DFT code's and VASP's sizes differed by over a quarter at 3 of 36 sites of Pd and 12 of 55 of Pt.", "The gradient at Ni1 and Ni2 is less sure than the known error says. In our repeats of gradients over 0.3 × 10²¹ V/m² that passed our other checks, our DFT code's and VASP's sizes differed by over a quarter at 17 of 48 sites of Ni and 12 of 44 of Ir, against 4% of all others.", "At Ni1, Ni2, Pd1 and Pd2, a coarser mesh of k-points may change the gradient by up to a quarter, or by 0.04 × 10²¹ V/m² where it is small.", "Where the asymmetry is near 1, Vzz's sign and axis say little."]}, "run_times": {"this_property": ["Our DFT code, r²SCAN single point with electric field gradients (6 atoms, 4,224 k-points): 27 s on 16 vCPUs (AMD EPYC).", "Our DFT code, r²SCAN single point with electric field gradients (6 atoms, 2,000 k-points): 2.3 min on 4 vCPUs (Intel Xeon).", "Together these used 16 vCPU-minutes."]}}